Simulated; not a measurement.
{"material": "amorphous SiO₂/largely crystalline HfO₂ with an oxide layer of 75% Ta and 25% Gd", "family": "dipole layers between amorphous silica and largely crystalline hafnia", "design": {"dopant": "Gd", "codopant": "Ta", "share": 75}, "added_cations_1e14_per_cm2": {"Gd": 1.81, "Ta": 5.44}, "method": "Learned potentials made this structure. NEP89 quenched the two films, and PET-MAD relaxed them, and then, with every mass set to 25 u, melted the middle of the stack at 5000 K, held it at 3200 K for 4.5 ps, cooled it to 1400 K in 9 ps and then to 100 K, and relaxed it. r²SCAN in VASP at 420 eV (PAW, Γ point, dipole correction) then relaxed it for up to 12 steps, towards 0.12 eV/Å. Atoms tagged 0 stayed where the potentials put them, and those tagged 2 moved as one body. A threshold shift is the vacuum step of a blank, which is the same stack with a layer of HfO₂, less this stack's. The learned potential is poor for open 4f shells, so it melted Y in place of Gd, and only the DFT relaxation tells the two apart. There Gd is trivalent, with its 4f electrons held in the core, so their levels are left out of the gap. Our DFT code has no PAW file of Eu, Gd or Yb with 4f in the core, so VASP calculated these cells. The undoped ones are our DFT code's.", "check_against_measurements": "This method missed its check: for six elements, differences between mean shifts were 0.32 V off, where 0.25 was allowed and predicting no change gives 0.44. That supports a large change's direction, and not its size. The other quantities are unchecked. Measured with Gd alone, in other stacks: about −0.35 V from a cap of unknown dose, though +0.11 V without the gate's silicon overlayer (Caraveo-Frescas et al., Applied Physics Letters, 2012).", "limits": "There is no silicon channel, gate metal or fixed charge, and the layer was put at the interface by hand. The potentials have no explicit long-range electrostatics. PET-MAD's energies favour large dipoles more than r²SCAN's do, so it probably exaggerates differences between layers. The slab's free faces can set its gap. The melt's height is fixed by an assumed volume for each oxide, which the added thickness mostly repeats.", "note": "This is one small glass. Its step scatters from glass to glass by 0.6 to 1.2 V, depending on the layer, so only the mean of many is a prediction. A state's shares are of its weight inside VASP's PAW spheres, and another division would give other shares.", "zero_of_the_shifts": "The blank only adds HfO₂ to HfO₂, which should shift nothing, yet its vacuum step lies 0.26 ± 0.05 V from that of the stack with no layer, for an unknown cause. So the zero of these shifts is unsure by about that much, and those from the blank were mostly more negative than the measured ones. This layer's mean shift is negative from the blank and positive from the stack with no layer, so the calculation doesn't show which way it moves a threshold.", "threshold_shift_of_all_cells_V": {"mean": -0.2, "standard_error": 0.069, "cells": 125, "mean_from_the_stack_with_no_layer": 0.067}, "r2SCAN": {"vacuum_step_hafnia_less_silica_eV": -1.853, "slab_gap_eV": 3.678, "highest_filled_state_shares": {"O": 0.93, "Si": 0.0, "Hf": 0.02, "Gd": 0.01, "Ta": 0.04}, "lowest_empty_state_shares": {"O": 0.16, "Si": 0.0, "Hf": 0.05, "Gd": 0.01, "Ta": 0.77}, "threshold_shift_V": 0.558, "largest_force_left_eV_per_angstrom": 0.066, "dopants": {"Gd": {"effective_coordination_number": 6.8, "oxygen_bond_angstrom": 2.376, "share_of_its_oxygens_on_Si": 0.13, "share_of_its_oxygens_on_Hf": 0.73}, "Ta": {"effective_coordination_number": 4.97, "oxygen_bond_angstrom": 1.947, "share_of_its_oxygens_on_Si": 0.29, "share_of_its_oxygens_on_Hf": 0.38}}, "Si_O_Si_bridges": 44, "oxygens_on_one_Si": 8, "O_O_bonds": 0}, "structure_from_the_learned_potentials": {"cell_angstrom": [10.5, 10.5, 30.0], "elements": "O O Si O O O O Si O O O Si O O O Si O Si Si O O O O O O O Si O Si Si O O O Si O O Si O Si O Si O O O O Si O O Si O Si O O O O Si O O Si O O Si Si O O Si Si O Si Si O O O O Hf O O O O O O O O O Hf Hf O Hf Hf O O Hf O Hf O O O Hf O Hf Hf O O O O O O Hf Hf O O O Hf Hf O O Hf O Hf O O Hf O O O Hf O O O O Hf Hf O Hf O O O Hf O O O O Hf Hf O O O Gd Ta O O Ta Ta O O Ta Gd O O O O O Ta O O Ta O O O O", "tags": "10001001100001100100101100100110101011111001100111110011100001001111001122121112221222121112211211212121222122111212121122221221111222112111212111111111111111111111111111", "positions_angstrom": [[6.414, 9.047, 10.121], [10.329, 9.98, 5.681], [3.38, 1.358, 6.384], [6.757, 5.049, 8.578], [0.616, 9.404, 10.273], [6.169, 8.656, 5.881], [4.841, 9.188, 8.064], [3.494, 8.497, 11.926], [7.32, 2.097, 15.601], [3.032, 5.545, 5.456], [8.821, 7.913, 5.757], [7.364, 7.682, 6.425], [7.902, 3.769, 6.609], [8.408, 7.468, 10.467], [3.302, 1.896, 10.606], [0.332, 0.782, 6.5], [10.494, 8.426, 7.79], [4.282, 2.031, 9.344], [10.331, 9.633, 8.879], [9.469, 2.91, 8.606], [0.753, 2.498, 10.558], [4.723, 3.605, 9.206], [4.759, 5.766, 10.447], [5.378, 0.854, 9.582], [10.488, 4.592, 6.901], [1.016, 7.548, 5.491], [10.199, 3.544, 9.929], [3.54, 8.05, 6.119], [9.413, 3.357, 7.045], [3.57, 5.554, 11.542], [2.485, 9.537, 16.96], [0.295, 0.471, 8.103], [0.646, 4.763, 9.344], [10.304, 8.426, 6.159], [2.87, 7.005, 11.58], [1.853, 0.997, 6.064], [0.587, 9.323, 11.906], [1.966, 7.011, 15.271], [2.151, 2.733, 11.34], [7.425, 3.727, 13.446], [0.793, 1.255, 13.564], [9.912, 2.078, 6.177], [6.963, 6.157, 6.121], [6.696, 4.248, 11.067], [9.212, 3.918, 11.171], [3.625, 4.202, 6.222], [1.872, 6.428, 7.622], [2.11, 9.202, 12.455], [7.756, 8.524, 9.439], [3.881, 9.288, 10.548], [5.78, 4.674, 9.818], [0.046, 0.213, 12.577], [3.558, 1.579, 7.991], [3.666, 2.724, 5.533], [1.978, 2.073, 12.805], [5.08, 9.742, 9.573], [4.753, 8.407, 12.935], [4.324, 0.111, 5.918], [2.386, 6.914, 6.138], [5.187, 4.408, 6.59], [7.48, 7.823, 8.024], [8.583, 7.521, 12.085], [4.714, 9.126, 6.462], [2.556, 3.998, 7.446], [10.081, 8.116, 12.366], [7.95, 4.464, 12.07], [7.408, 3.652, 15.084], [4.707, 6.875, 15.155], [6.7, 4.818, 6.967], [1.29, 4.928, 7.858], [8.378, 5.965, 12.531], [8.755, 9.777, 9.225], [6.463, 5.762, 24.479], [1.213, 8.516, 22.719], [4.592, 5.757, 20.485], [1.204, 5.789, 22.527], [2.94, 6.999, 20.855], [10.093, 7.07, 20.55], [4.842, 9.672, 15.257], [4.717, 8.518, 22.707], [4.715, 0.543, 22.522], [6.463, 0.512, 24.475], [7.458, 8.462, 12.789], [2.96, 5.764, 24.473], [9.965, 9.636, 23.016], [8.211, 1.799, 24.112], [3.0, 4.505, 20.837], [8.212, 7.048, 24.109], [1.051, 0.871, 20.454], [2.732, 1.855, 19.956], [1.689, 5.225, 18.57], [4.713, 1.801, 24.106], [4.711, 3.267, 22.716], [3.23, 8.4, 19.478], [1.343, 7.851, 19.064], [9.962, 8.201, 24.544], [3.237, 1.456, 16.779], [8.243, 0.897, 20.26], [6.46, 8.204, 24.531], [6.519, 8.849, 18.917], [4.712, 7.053, 24.1], [0.77, 0.016, 18.619], [6.46, 2.954, 24.54], [6.417, 10.031, 20.673], [1.208, 3.264, 22.716], [9.96, 5.759, 24.479], [8.219, 8.513, 22.719], [9.87, 8.608, 19.218], [9.958, 4.383, 23.009], [9.959, 2.952, 24.537], [5.164, 7.601, 19.873], [10.035, 4.638, 20.883], [8.443, 5.812, 20.414], [2.959, 4.384, 23.009], [7.999, 7.666, 19.624], [2.966, 8.203, 24.53], [1.41, 6.813, 17.226], [9.966, 0.511, 24.488], [6.601, 3.382, 19.086], [6.514, 7.395, 17.468], [2.96, 2.953, 24.536], [2.966, 9.636, 23.005], [8.218, 0.538, 22.531], [4.714, 5.788, 22.524], [8.345, 9.985, 18.623], [1.211, 1.8, 24.108], [2.967, 0.512, 24.473], [2.938, 9.93, 20.873], [6.476, 4.602, 16.049], [6.491, 4.812, 20.824], [4.661, 0.935, 20.337], [6.463, 4.385, 23.01], [8.209, 3.26, 22.716], [1.21, 7.05, 24.108], [9.931, 9.884, 20.862], [4.955, 4.8, 18.659], [8.21, 5.788, 22.527], [1.241, 5.872, 20.423], [8.885, 4.215, 15.482], [9.922, 1.936, 20.384], [1.208, 0.541, 22.527], [3.531, 4.767, 16.279], [6.469, 9.636, 23.005], [5.126, 6.081, 16.97], [1.409, 0.478, 14.867], [7.81, 1.932, 18.344], [1.638, 4.434, 14.419], [3.065, 3.376, 18.273], [7.868, 0.583, 16.622], [9.786, 0.471, 16.49], [4.434, 9.951, 18.826], [3.185, 5.736, 14.702], [0.314, 3.75, 15.496], [7.295, 7.103, 15.008], [3.533, 7.16, 17.777], [6.278, 8.44, 14.311], [8.453, 6.174, 16.681], [4.057, 5.254, 13.064], [9.99, 7.685, 17.373], [10.292, 2.369, 14.217], [0.172, 5.364, 16.508], [6.185, 10.394, 17.397], [1.197, 0.59, 16.76], [2.571, 4.303, 11.264], [7.445, 9.821, 15.27], [4.232, 10.369, 16.825], [6.585, 2.092, 20.667], [4.944, 2.229, 18.767], [8.004, 4.94, 18.634], [1.043, 2.607, 16.882]]}, "structure_after_r2SCAN": {"cell_angstrom": [10.5, 10.5, 30.0], "elements": "O O Si O O O O Si O O O Si O O O Si O Si Si O O O O O O O Si O Si Si O O O Si O O Si O Si O Si O O O O Si O O Si O Si O O O O Si O O Si O O Si Si O O Si Si O Si Si O O O O Hf O O O O O O O O O Hf Hf O Hf Hf O O Hf O Hf O O O Hf O Hf Hf O O O O O O Hf Hf O O O Hf Hf O O Hf O Hf O O Hf O O O Hf O O O O Hf Hf O Hf O O O Hf O O O O Hf Hf O O O Gd Ta O O Ta Ta O O Ta Gd O O O O O Ta O O Ta O O O O", "tags": "10001001100001100100101100100110101011111001100111110011100001001111001122121112221222121112211211212121222122111212121122221221111222112111212111111111111111111111111111", "positions_angstrom": [[6.428, 9.031, 10.113], [10.329, 9.98, 5.681], [3.38, 1.358, 6.384], [6.757, 5.049, 8.578], [0.619, 9.411, 10.271], [6.169, 8.656, 5.881], [4.841, 9.188, 8.064], [3.548, 8.531, 11.926], [7.533, 2.159, 15.558], [3.032, 5.545, 5.456], [8.821, 7.913, 5.757], [7.364, 7.682, 6.425], [7.902, 3.769, 6.609], [8.492, 7.489, 10.418], [3.323, 1.904, 10.584], [0.332, 0.782, 6.5], [10.494, 8.426, 7.79], [4.303, 2.026, 9.329], [10.331, 9.633, 8.879], [9.469, 2.91, 8.606], [0.778, 2.522, 10.557], [4.723, 3.605, 9.206], [4.745, 5.82, 10.341], [5.404, 0.854, 9.572], [10.488, 4.592, 6.901], [1.016, 7.548, 5.491], [10.211, 3.547, 9.915], [3.54, 8.05, 6.119], [9.413, 3.357, 7.045], [3.624, 5.573, 11.493], [2.78, 9.652, 16.889], [0.295, 0.471, 8.103], [0.65, 4.773, 9.344], [10.304, 8.426, 6.159], [2.928, 7.016, 11.665], [1.853, 0.997, 6.064], [0.637, 9.343, 11.901], [2.201, 7.101, 15.155], [2.191, 2.767, 11.307], [7.52, 3.752, 13.416], [0.898, 1.276, 13.532], [9.912, 2.078, 6.177], [6.963, 6.157, 6.121], [6.678, 4.313, 11.074], [9.208, 3.917, 11.134], [3.625, 4.202, 6.222], [1.872, 6.428, 7.622], [2.163, 9.238, 12.435], [7.776, 8.534, 9.423], [3.898, 9.286, 10.526], [5.774, 4.69, 9.799], [0.105, 0.235, 12.581], [3.558, 1.579, 7.991], [3.666, 2.724, 5.533], [2.061, 2.108, 12.772], [5.104, 9.74, 9.562], [4.831, 8.477, 12.899], [4.324, 0.111, 5.918], [2.386, 6.914, 6.138], [5.187, 4.408, 6.59], [7.48, 7.823, 8.024], [8.667, 7.538, 12.032], [4.714, 9.126, 6.462], [2.556, 3.998, 7.446], [10.152, 8.122, 12.372], [7.974, 4.496, 12.028], [7.596, 3.711, 15.041], [4.935, 6.932, 15.023], [6.7, 4.818, 6.967], [1.29, 4.928, 7.858], [8.432, 5.992, 12.474], [8.753, 9.804, 9.206], [6.756, 5.873, 24.319], [1.506, 8.627, 22.558], [4.874, 5.864, 20.34], [1.498, 5.899, 22.367], [3.229, 7.091, 20.706], [10.354, 7.177, 20.41], [5.104, 9.784, 15.185], [5.01, 8.629, 22.546], [5.008, 0.654, 22.362], [6.756, 0.623, 24.314], [7.54, 8.518, 12.685], [3.254, 5.874, 24.313], [10.259, 9.747, 22.856], [8.504, 1.91, 23.951], [3.295, 4.607, 20.677], [8.505, 7.159, 23.948], [1.327, 0.946, 20.323], [3.021, 1.92, 19.857], [1.936, 5.345, 18.455], [5.006, 1.912, 23.945], [5.005, 3.377, 22.556], [3.5, 8.494, 19.34], [1.617, 7.939, 18.956], [10.256, 8.312, 24.383], [3.472, 1.585, 16.654], [8.52, 1.003, 20.118], [6.754, 8.314, 24.37], [6.793, 8.93, 18.795], [5.006, 7.164, 23.94], [1.038, 0.077, 18.513], [6.754, 3.064, 24.38], [6.718, 10.124, 20.536], [1.502, 3.374, 22.555], [10.253, 5.87, 24.319], [8.512, 8.624, 22.558], [10.156, 8.709, 19.082], [10.251, 4.494, 22.848], [10.252, 3.062, 24.376], [5.439, 7.703, 19.744], [10.32, 4.76, 20.737], [8.725, 5.906, 20.27], [3.252, 4.495, 22.848], [8.29, 7.733, 19.42], [3.259, 8.313, 24.37], [1.672, 6.915, 17.102], [10.259, 0.621, 24.328], [6.868, 3.468, 18.957], [6.712, 7.51, 17.338], [3.253, 3.063, 24.376], [3.259, 9.746, 22.845], [8.511, 0.648, 22.37], [5.007, 5.899, 22.363], [8.622, 10.07, 18.49], [1.504, 1.91, 23.948], [3.26, 0.622, 24.312], [3.216, 10.005, 20.74], [6.664, 4.656, 16.006], [6.772, 4.91, 20.684], [4.949, 1.027, 20.203], [6.756, 4.495, 22.85], [8.502, 3.37, 22.556], [1.503, 7.161, 23.947], [10.222, 9.973, 20.723], [5.223, 4.897, 18.53], [8.503, 5.898, 22.367], [1.511, 6.015, 20.287], [9.073, 4.322, 15.393], [10.209, 2.012, 20.26], [1.501, 0.652, 22.367], [3.749, 4.861, 16.171], [6.762, 9.746, 22.845], [5.363, 6.168, 16.836], [1.607, 0.487, 14.784], [8.093, 2.03, 18.267], [1.807, 4.52, 14.304], [3.306, 3.502, 18.207], [8.14, 0.622, 16.519], [10.051, 0.593, 16.413], [4.709, 10.039, 18.724], [3.376, 5.78, 14.576], [0.497, 3.837, 15.414], [7.488, 7.157, 14.899], [3.782, 7.238, 17.658], [6.417, 8.48, 14.235], [8.707, 6.314, 16.594], [4.252, 5.227, 12.955], [10.296, 7.831, 17.234], [10.435, 2.408, 14.205], [0.415, 5.469, 16.416], [6.454, 10.493, 17.33], [1.466, 0.696, 16.664], [2.603, 4.34, 11.235], [7.706, 9.852, 15.2], [4.507, 10.518, 16.748], [6.855, 2.193, 20.542], [5.231, 2.294, 18.625], [8.266, 5.02, 18.515], [1.276, 2.707, 16.785]]}, "run_times": ["melt and quench of 2 cells with the learned potential PET-MAD, 64 runs (170 atoms): 2,797 to 6,468 s each on 4 vCPUs (AMD EPYC, Intel Xeon).", "r²SCAN relaxation in VASP, 127 runs (170 atoms): 1,144 to 11,300 s each on 16 vCPUs (AMD EPYC, Intel Xeon).", "HSE06 single point in VASP, 4 runs (170 atoms): 1,618 to 2,633 s each on 16 vCPUs (AMD EPYC)."]}